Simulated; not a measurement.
{"formula": "Rb4Ce3NpTe8", "space_group": "R-3m", "property": "orbital make-up of the electronic states", "method": {"name": "r²SCAN+rVV10, with Löwdin's projections of the states", "program": "our DFT code", "known_error": "In our tests on 61 crystals, our DFT code and VASP agreed within 0.05 eV on a centre and 1 point on a share nine times in ten, but another choice of orbitals often changes a share by 10 to 60% of itself, and typically moves a centre by 0.1 eV, or by 0.3 for an early metal's d and 0.7 for a metal's p."}, "notes": ["Our DFT code projects the states on free atoms' orbitals, made orthogonal by Löwdin's method, and our own script averages over energy, so counts and shares are approximate.", "The remaining notes are on the crystal's structure and ground state.", "r²SCAN leaves the 4f electron of trivalent Ce at the Fermi level, which can make an insulator a metal. A partly filled 4f shell has several states in r²SCAN, and a calculation can end in one that is up to 0.1 eV per atom above the lowest.", "A partly filled 5f shell has several states in r²SCAN, and a calculation can end in one that is up to 0.1 eV per atom above the lowest, with another gap and another ranking of the magnetic orders.", "The ground state's moments on neptunium are the spins alone, without the orbital moments that spin–orbit coupling brings. The real moments on neptunium, and their order, may be quite different, or they may vanish.", "r²SCAN+rVV10 can choose the wrong magnetic order, or give one to a crystal that really has none."], "caution": "The crystal's structure or ground state is in some doubt; see the notes after the results.", "structure": {"cell": {"a": 9.32, "c": 25.205}, "sites": [["Rb", "3a", 0, 0, 0], ["Rb", "9e", 0.5, 0, 0], ["Ce", "9d", 0.5, 0, 0.5], ["Np", "3b", 0, 0, 0.5], ["Te", "6c", 0, 0, 0.2362], ["Te", "18h", 0.1654, 0.8346, 0.569]], "relaxed_in": "r²SCAN+rVV10", "starting_structure": "a calculated one from the Alexandria database"}, "values": {"filled_shells": null, "shares_of_the_band_edges_percent": null}, "ground_state": {"method": "r²SCAN+rVV10", "program": "our DFT code", "energy_above_hull_meV_per_atom": 0, "magnetic_order": "ferromagnetic", "kind_of_order_is_decided_in_this_method": false}, "notes_on_the_results": {"notes": ["A run for this analysis departs from the ground state's: the energy differs by over 25 meV per atom and the gap between the same k-points is 0.06 eV in place of 0.98. So one of the two isn't converged, or they are in different states. For that reason its figures, which follow, don't count as the crystal's values. Filled states per atom, of the shells that this analysis covers, with their centre, and in brackets their mean energies around the 10% and the 90% mark: Rb 4p, 6.0 electrons at −12.11 eV (−12.28 to −11.71); Ce 5d, 1.8 electrons at −3.33 eV (−9.46 to −2.22); Ce 4f, 1.2 electrons at −0.65 eV (−1.96 to −0.49); Np 6d, 1.9 electrons at −3.69 eV (−10.94 to −2.33); Np 5f, 4.1 electrons at −1.08 eV (−2.07 to −0.02); Te 5s, 1.7 electrons at −10.94 eV (−11.59 to −10.74); Te 5p, 4.8 electrons at −2.58 eV (−3.51 to −1.81). Energies are from the valence-band top, and states are counted down to −12 eV, or −17 for Rb 4p, Ce 5d, Np 6d, Te 5s and Te 5p. A shell may have gaps between its marks, and a little weight in a distant band can pull either one far out. The d shells of Ce and Np are wide enough to take in part of their neighbours' states, so their counts can be too high. The highest energy at which Rb 4p holds most of the states is −11.98 eV, and the next band begins 0.40 eV above that. In reality the 5f states of Np are much changed by spin–orbit coupling and by correlation, which are left out, so their figures are only a rough guide.", "A run for this analysis departs from the ground state's: the energy differs by over 25 meV per atom and the gap between the same k-points is 0.06 eV in place of 0.98. So one of the two isn't converged, or they are in different states. For that reason its figures, which follow, don't count as the crystal's values. States within 0.3 eV of the valence-band top: 87% Np 5f, 5% Ce 5d, 4% Ce 4f and 3% Te 5p. The highest filled state itself is 88% Np 5f, 6% Ce 5d, 3% Ce 4f and 2% Te 5p. The d shell of Ce is wide enough to take in part of its neighbours' states, so its share can be too high. States within 0.3 eV of the conduction-band bottom: 82% Np 5f, 7% Ce 4f, 5% Te 5p and 4% Ce 5d. The lowest empty state itself is 84% Np 5f, 6% Ce 4f, 5% Ce 5d and 4% Te 5p. The analysis covers only Ce 5d, Ce 4f, Np 6d, Np 5f, Te 5s and Te 5p, so any other shell, such as the s of Rb, Ce and Np, counts among the other orbitals, however large its part. The other spin's edge lies 0.86 eV below the top and 0.28 eV above the bottom. The top and the bottom have the same spin. In reality the 5f states of Np are much changed by spin–orbit coupling and by correlation, which are left out, so their figures are only a rough guide.", "The remaining notes are on the crystal's structure and ground state.", "The magnetic order is undecided, since the runs disagree on how the lowest states rank.", "The magnetic order is in doubt, since the runs that ranked the orders may have filled the orbitals differently.", "Beside the open 4f shell of trivalent Ce, the gap in r²SCAN+rVV10 usually opens at the 4f levels, and one of this size was typically a third of HSE06's in our tests."]}, "run_times": {"this_property": ["Our DFT code, r²SCAN+rVV10 single point with density of states, 2 runs (16 atoms, 8×8×8 k-mesh for the density of states, spin-polarised): 2.7 min (6×6×6 k-mesh) and 4.5 min (4×4×4 k-mesh) on 16 vCPUs."]}}